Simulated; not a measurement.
{"formula": "Pb3Mn5V2O16", "space_group": "P-3m1", "property": "electronic permittivity and Born charges", "method": {"name": "HSE06 perturbation theory, with the ions held, on the structure from r²SCAN+U (U = 1.7 eV on Mn and 1 eV on V), in its magnetic order", "program": "dft", "known_error": "In our tests of HSE06 on 15 magnetic insulators, beside four in which it gave no value or didn't finish, the electronic permittivity was typically 6% from the measured one, and no crystal's mean error was much over 10%, except in two compounds of Eu, whose values were 20 and 51% too high."}, "notes": ["The indices and the reflectance, at normal incidence, hold well below the gap and above the vibrations, and the polarisability is by Clausius and Mossotti's relation. A single permittivity is a mean over directions, and the single index and the reflectance follow from the mean electronic permittivity. The principal indices are listed lowest first, and the birefringence is their spread.", "Tensors have x along a and y in the plane of a and b, and a Born tensor is that of the atom at its site's listed position, with a row for each direction of the field. An element's sites are numbered in the structure's order.", "The values leave out spin–orbit coupling.", "The remaining notes are on the crystal's structure and ground state.", "In our tests on oxides of divalent Mn or Ni, the gap in r²SCAN with a U was mostly too narrow, by up to 1.8 eV.", "r²SCAN+U can choose the wrong magnetic order, or give one to a crystal that really has none."], "caution": "Some of these results are doubtful; see the notes after them.", "structure": {"cell": {"a": 5.732, "c": 11.391}, "sites": [["Pb", "1a", 0, 0, 0], ["Pb", "2d", "1/3", "2/3", 0.2354], ["Mn", "2c", 0, 0, 0.3091], ["Mn", "3f", 0.5, 0, 0.5], ["V", "2d", "1/3", "2/3", 0.8628], ["O", "2d", "1/3", "2/3", 0.0088], ["O", "2d", "1/3", "2/3", 0.5844], ["O", "6i", 0.1664, 0.8336, 0.8168], ["O", "6i", 0.1773, 0.8227, 0.4071]], "relaxed_in": "r²SCAN+U (U = 1.7 eV on Mn and 1 eV on V)", "starting_structure": "a measured one from the Crystallography Open Database"}, "values": {"electronic_permittivity": 6.03, "refractive_index": 2.46, "principal_refractive_indices": [2.358, 2.504, 2.504], "birefringence": 0.146, "reflectance_below_the_gap": 0.178, "electronic_polarisability_Å3_per_formula_unit": 48.5, "electronic_permittivity_tensor": [[6.27, 0, 0], [0, 6.27, 0], [0, 0, 5.56]], "born_charges_e": [{"site": "Pb1", "mean": 3.61, "tensor": [[3.24, 0, 0], [0, 3.24, 0], [0, 0, 4.36]]}, {"site": "Pb2", "mean": 3.68, "tensor": [[2.87, 0, 0], [0, 2.87, 0], [0, 0, 5.29]]}, {"site": "Mn1", "mean": 2.99, "tensor": [[3.0, 0, 0], [0, 3.0, 0], [0, 0, 2.96]]}, {"site": "Mn2", "mean": 4.07, "tensor": [[3.25, 0, 0], [0, 7.07, 1.5], [0, 0.9, 1.91]]}, {"site": "V", "mean": 4.08}, {"site": "O1", "mean": -2.13, "tensor": [[-0.84, 0, 0], [0, -0.84, 0], [0, 0, -4.69]]}, {"site": "O2", "mean": -2.09, "tensor": [[-2.79, 0, 0], [0, -2.79, 0], [0, 0, -0.71]]}, {"site": "O3", "mean": -2.51, "tensor": [[-3.42, 1.02, -0.52], [1.02, -2.23, 0.3], [-0.68, 0.39, -1.89]]}, {"site": "O4", "mean": -2.3, "tensor": [[-1.87, -0.92, -0.15], [-0.92, -2.93, 0.09], [0.06, -0.03, -2.1]]}]}, "ground_state": {"method": "r²SCAN+U", "program": "dft", "energy_above_hull_meV_per_atom": 0, "magnetic_order": "ferromagnetic", "kind_of_order_is_decided_in_this_method": false}, "notes_on_the_results": {"notes": ["Where the gap without exact exchange is narrow or closed, as it is here, HSE06's electronic permittivity can be far off. In our test on PbS, as HSE06 relaxed it, it was 24% too low.", "The structure's stability wasn't tested in HSE06. In r²SCAN+U a vibration at Γ is imaginary, at 38i cm⁻¹.", "The remaining notes are on the crystal's structure and ground state.", "The magnetic order is undecided, since the lowest states are too close to rank with confidence."]}, "run_times": {"this_property": ["HSE06 single point (26 atoms, 36 k-points, spin-polarised): 65 s on 16 vCPUs (AMD EPYC).", "HSE06 DFPT permittivity and Born charges with their ground state (26 atoms, 36 k-points, further k-points of its own for the field's response, spin-polarised): 6.8 min on 32 vCPUs (AMD EPYC).", "Together these used 3.9 vCPU-hours."]}}